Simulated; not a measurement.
{"formula": "Bi2CoTiO6", "space_group": "Pm", "property": "magnetic ground state among collinear orders", "method": {"name": "r²SCAN+U (U = 2.3 eV on Co and 1.4 eV on Ti)", "program": "dft", "known_error": "On oxides and halides with a U in our tests, it told rightly whether a magnet has a net moment or is an antiferromagnet in 158 of 184, missed measured ordered moments by 0.3 μB on average, and gave an order to 10 of 11 that really have none. Its competing phases and elements may have used any of our builds. Put on one zero, their energies agreed within 0.13 meV per atom in nine of ten, but about one magnetic run in fifty ended in another state."}, "notes": ["The moments are spins alone, and a site's is that within a sphere whose radius is about 0.4 of its atom's shortest bond.", "A label such as O1 counts that element's sites, in the structure's order.", "The values with spin–orbit coupling rest on a further run, with no atom moved and the spins started along c. All the others leave it out.", "In our tests on oxides, the gap in r²SCAN with a U missed measured ones by 0.5 eV on average, and was about as often too wide as too narrow.", "With spin–orbit coupling a gap in r²SCAN+U is usually too narrow, so it needn't be nearer the real one than the gap without."], "caution": "Some of these results are doubtful; see the notes after them.", "structure": {"cell": {"a": 4.775, "b": 5.379, "c": 5.398, "beta": 91.08}, "sites": [["Bi", "1a", 0, 0, 0], ["Bi", "1b", 0.0402, 0.5, 0.546], ["Co", "1a", 0.4485, 0, 0.5591], ["Ti", "1b", 0.4376, 0.5, 0.0765], ["O", "1a", 0.8472, 0, 0.6255], ["O", "1b", 0.8069, 0.5, 0.0736], ["O", "2c", 0.2995, 0.258, 0.8271], ["O", "2c", 0.3113, 0.2625, 0.3163]], "relaxed_in": "r²SCAN+U (U = 2.3 eV on Co and 1.4 eV on Ti)", "starting_structure": "a calculated one from the Alexandria database"}, "values": {"magnetic_order": "antiferromagnetic", "kind_of_order_is_decided_in_this_method": true, "net_moment_μB_per_formula_unit": 0.0, "site_moments_μB": {"Co": [2.51, -2.51], "O1": [0.06, -0.06]}, "with_spin_orbit": {"sizes_of_spin_moments_μB": {"Co": 2.51}}, "without_it_on_the_same_k_points": {"sizes_of_spin_moments_μB": {"Co": 2.51}}, "list_of_orders": [{"order": "the ground state's order (spins opposed in all of the Co–Co pairs at 4.78 Å, all at 5.38 Å and all at 5.40 Å)", "energy_meV_per_magnetic_atom": -2.8}, {"order": "spins opposed in all of the Co–Co pairs at 4.78 Å, all at 5.38 Å and none at 5.40 Å", "energy_meV_per_magnetic_atom": -2.5}, {"order": "spins opposed in all of the Co–Co pairs at 4.78 Å, none at 5.38 Å and all at 5.40 Å", "energy_meV_per_magnetic_atom": -2.1}, {"order": "spins opposed in all of the Co–Co pairs at 4.78 Å, none at 5.38 Å and none at 5.40 Å", "energy_meV_per_magnetic_atom": -1.9}, {"order": "parallel spins", "energy_meV_per_magnetic_atom": 0}]}, "ground_state": {"method": "r²SCAN+U", "program": "dft", "energy_above_hull_meV_per_atom": 45}, "notes_on_the_results": {"notes": ["By their coarse meshes of k-points, the list's energies can be several meV off.", "Spins are opposed in all of the Co–Co pairs at 4.78 Å and in all at 5.38 Å. The spins form alternating (1 1 −1) layers, 3.0 Å apart.", "This is the lowest state found from nine collinear starts. The list's distances and energies, per Co, are from rougher runs with fewer k-points, on the structure relaxed from parallel spins. With the full k-points, and relaxed only where that promised a gain, this state lies 2.8 meV per Co below parallel spins. Relaxing this order promised next to no gain, so its structure is the one to which the parallel start relaxed. The list leaves out further states, from −0.7 up.", "The electrons with a U may settle in several states, and this is the lowest that a search found in this cell."]}}